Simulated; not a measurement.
{"material": "amorphous Sb₃₆As₁₄Se₅₀", "family": "infrared chalcogenide glasses", "design": {"base": "Se", "second": "Sb", "second_percent": 36, "third": "As", "third_percent": 14, "fourth": null, "fourth_percent": 0}, "nominal_atomic_percent": {"As": 14.0, "Sb": 36.0, "Se": 50.0}, "method": "A learned potential (a NEP) cooled 6 melts of about 100 atoms (starting temperature 1200 K) at 0.7 K/ps, under 0.3 GPa, and another, PET-MAD, annealed them. r²SCAN+rVV10 then relaxed each glass's atoms and volume at 0 K. The melts were cooled under a load, which was chosen to bring six trial glasses near their measured densities. So fast a quench leaves more disorder than a real glass has, and the composition may really crystallise or unmix. VASP then calculated the cells in r²SCAN+rVV10 at one k-point, without spin. A cell counts as relaxed if no force is over 0.15 eV/Å. A learned potential proposes how the ions follow a strain or a field, and directions in which it slides are pinned. That can leave one cell's modulus a fifth too high. The moduli are Voigt's averages, an upper bound. Neighbours are counted within 0.4 Å of the sum of their covalent radii but not across four-membered rings, and their means are over the atoms. The mean bond length averages each kind of bond's median. The formation energy is from the elements' crystals and molecules, whose runs had their own cutoff and k-meshes, with no correction. The electrons' responses are plain r²SCAN's. The spectrum is of independent electrons on a finer mesh, with the empty bands raised by HSE06's shift. Tauc's line is fitted where α is 100,000 to 400,000 per cm. The index is at 1550 nm, from that spectrum alone. The index leaves out the defects' absorption, below the Tauc gap or under 0.25 eV in r²SCAN. A nearly gapless cell's index can be a fifth from the others'.", "check_against_measurements": {"summary": "Against measurements on chalcogenide films and glasses, this method's mean error, and its root-mean-square error in a change, were: density 3% low and 4% (32 cases, and 1 with no value); Young's modulus 14% low and 20% (32 cases); index 7% high and 11% (18 cases); dielectric constant κ 4% high and 24% (8 cases, and 2 with no value); Tauc gap 22% low and 29% (27 cases). Over amorphous materials of all sorts, they were 1% high and 2% for 50 bond lengths, and 1% high and 13% for 53 coordination numbers. Between like materials the Tauc gap did no better than predicting no change. There were too few cases to judge dielectric constant κ. No formation energy or thermal conductivity was compared.", "properties": {"density": {"bar": "met", "least_change_taken_as_resolved": "10%"}, "Young's modulus": {"bar": "missed, with an error in a change of 20%, against a bar of 13% and 44% for predicting no change", "least_change_taken_as_resolved": "22%"}, "refractive index": {"bar": "missed, with an error in a change of 11%, against a bar of 3.5% and 22% for predicting no change", "least_change_taken_as_resolved": "13%"}, "mean bond length": {"bar": "missed, with an error in a change of 2.7% among films, against a bar of 2% and 22% for predicting no change", "least_change_taken_as_resolved": "4%"}, "mean coordination number": {"bar": "missed, with an error in a change of 13% (15% among films), against a bar of 10% and 69% for predicting no change", "least_change_taken_as_resolved": "17%"}}, "failed": {"Tauc gap, between like materials": "an error in a change of 29%, against a bar of 9% and 24% for predicting no change"}}, "remarks": ["Tauc's line is fitted to the cells' mean r²SCAN spectrum of independent electrons, raised by that much, where α is 100,000 to 400,000 cm⁻¹."], "density_g_per_cm3": {"mean": 5.147, "standard_error": 0.026, "cells": 6}, "youngs_modulus_gpa": {"mean": 19.241, "standard_error": 0.897, "cells": 6}, "refractive_index": {"mean": 3.424, "standard_error": 0.038, "cells": 4}, "static_dielectric_constant": {"mean": 24.522, "standard_error": 1.064, "cells": 4}, "tauc_gap_ev": {"mean": 1.196, "standard_error": 0.045, "cells": 4}, "mean_coordination": {"mean": 2.617, "standard_error": 0.022, "cells": 6}, "mean_bond_length_angstrom": {"mean": 2.624, "standard_error": 0.003, "cells": 6}, "formation_energy_ev_per_atom": {"mean": -0.119, "standard_error": 0.002, "cells": 6}, "reuss_lower_bound_on_youngs_modulus_gpa": 17.791, "neighbours": {"As": {"As": {"number": 1.19, "median_distance_angstrom": 2.485}, "Sb": {"number": 1.143, "median_distance_angstrom": 2.717}, "Se": {"number": 0.762, "median_distance_angstrom": 2.422}}, "Sb": {"As": {"number": 0.444, "median_distance_angstrom": 2.717}, "Sb": {"number": 0.12, "median_distance_angstrom": 2.931}, "Se": {"number": 2.602, "median_distance_angstrom": 2.637}}, "Se": {"As": {"number": 0.213, "median_distance_angstrom": 2.422}, "Sb": {"number": 1.873, "median_distance_angstrom": 2.637}}}, "spectrum": {"note": "Near and below the gap it includes the defect states that so fast a quench leaves.", "photon_energy_ev": [0.2, 0.7, 1.2, 1.7, 2.2, 2.7, 3.2, 3.7, 4.2], "epsilon_2": [0.0, 0.0, 0.641, 3.579, 7.995, 12.102, 14.321, 14.466, 13.556]}, "notes_on_the_results": {"remarks": ["HSE06's highest filled and lowest empty levels at Γ, which may be a defect's, lie 1.32, 1.26, 1.06, 1.31 eV apart in the cells. It puts the six levels on each side of the gap 0.37 eV further apart, on average, than r²SCAN does.", "The cells' own indices are 3.521, 3.336, 3.425, 3.412, and those cells' mean density is 5.143 g/cm³."]}, "run_times": ["melt and quench on a learned NEP in LAMMPS, and an anneal on PET-MAD-S 1.6, 6 runs (100 atoms): 778 to 1,919 s each on 4 vCPUs (AMD EPYC).", "r²SCAN+rVV10 relaxation in VASP, 6 runs (100 atoms): 791 to 2,071 s each on 16 vCPUs (AMD EPYC, Intel Xeon).", "r²SCAN response to a field in VASP, 4 runs (100 atoms): 1,607 to 2,689 s each on 16 vCPUs (AMD EPYC, Intel Xeon).", "r²SCAN+rVV10 force constants in VASP, 4 runs (100 atoms): 552 to 750 s each on 16 vCPUs (AMD EPYC).", "r²SCAN+rVV10 elastic constants in VASP, 6 runs (100 atoms): 671 to 828 s each on 16 vCPUs (AMD EPYC, Intel Xeon).", "HSE06 levels in VASP, 4 runs (100 atoms): 186 to 488 s each on 16 vCPUs (AMD EPYC, Intel Xeon).", "r²SCAN optical spectrum in VASP, 4 runs (100 atoms): 335 to 678 s each on 16 vCPUs (AMD EPYC, Intel Xeon)."]}